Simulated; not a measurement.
{"formula": "Ta4FeCo", "space_group": "I422", "property": "magnetic ground state among collinear orders", "method": {"name": "r²SCAN", "program": "dft", "known_error": "On metals of V to Ni other than oxides and halides in our tests, it told rightly whether a magnet has a net moment or is an antiferromagnet in 82 of 96, made strong magnets' net moments 14% too large on average, and gave moments to 13 of 22 that have no magnetic order. Its competing phases and elements may have used any of our builds. Put on one zero, their energies agreed within 0.13 meV per atom in nine of ten, but about one magnetic run in fifty ended in another state."}, "notes": ["The moments are spins alone, and a site's is that within a sphere whose radius is about 0.4 of its atom's shortest bond.", "The values with spin–orbit coupling rest on a further run, with no atom moved and the spins started along c. All the others leave it out.", "r²SCAN puts the magnetic metals Cr, Fe and Co too low in energy beside many of their compounds, so one that has been made can seem unstable, most of all where that element is among its competing phases.", "Plain r²SCAN's moments in the antiferromagnetic metals that we tested were about right where the measured ones are large, but 1 to 2 μB too high where those are about 2 μB or less. Plain r²SCAN also gives moments, small or large, to many metals that have no magnetic order."], "caution": "Some of these results are doubtful; see the notes after them.", "values": {"magnetic_order": "antiferromagnetic", "kind_of_order_is_decided_in_this_method": true, "net_moment_μB_per_formula_unit": 0.0, "site_moments_μB": {"Fe": [1.76, -1.76], "Co": [0.72, -0.72]}, "with_spin_orbit": {"sizes_of_spin_moments_μB": {"Fe": 1.75, "Co": 0.74}}, "without_it_on_the_same_k_points": {"sizes_of_spin_moments_μB": {"Fe": 1.77, "Co": 0.75}}, "list_of_orders": [{"order": "the ground state's order (spins opposed in all of the Co–Fe pairs at 4.37 Å and none of the Fe–Fe pairs at 4.90 Å)", "energy_meV_per_magnetic_atom": -30}, {"order": "parallel spins (0.4 μB on Co)", "energy_meV_per_magnetic_atom": 0}, {"order": "spins opposed in half of the Co–Fe pairs at 4.37 Å and none of the Fe–Fe pairs at 4.90 Å (0.6 μB on Co)", "energy_meV_per_magnetic_atom": 0.9}]}, "structure": {"cell": {"a": 6.174, "c": 4.902}, "sites": [["Ta", "8j", 0.1607, 0.6607, 0.25], ["Fe", "2a", 0, 0, 0], ["Co", "2b", 0, 0, 0.5]], "relaxed_in": "r²SCAN", "starting_structure": "a calculated one from the Alexandria database"}, "ground_state": {"method": "r²SCAN", "program": "dft", "energy_above_hull_meV_per_atom": 46}, "notes_on_the_results": {"notes": ["By their coarse meshes of k-points, the list's energies can be several meV off.", "Spins are parallel out to 2.45 Å, and opposed in all of the Co–Fe pairs at 4.37 Å and in none of the Co–Co pairs at 4.90 Å. The spins form alternating (100) layers, 3.1 Å apart.", "This is the lowest state found from 19 collinear starts. The list's distances and energies, per Fe or Co atom, are from rougher runs with fewer k-points, on one structure close to the final one. With the two compared states relaxed and with the full k-points, this state lies 9.9 meV per Fe or Co atom below parallel spins. The list leaves out further states, from +31 up."]}}